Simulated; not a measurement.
{"formula": "Ru2MnGe", "space_group": "Fm-3m", "property": "relaxed structure and ground state", "method": {"name": "rVV10", "program": "VASP 6.6.1", "in_general": "The crystal is relaxed with density functional theory in VASP, a plane-wave PAW code, using rVV10, a nonlocal van der Waals functional, with spin. DFT starts from a learned potential's guess (PET-MAD or PET-OMat) where that lies near the starting structure, and from the starting structure too where the guess goes far. A few collinear magnetic orders are tried wherever a moment survives, and the relaxation keeps the starting symmetry unless such an order lowers it. All this is at 0 K, for perfectly ordered crystals, without zero-point energy, spin–orbit coupling or a Hubbard U. VASP gives the energies, forces and stresses, and our own optimiser moves the atoms and the cell, with the stress corrected for the finite cutoff.", "caveats": ["This functional's exchange is a GGA's, which makes a magnetic insulator's gap far too narrow, or closes it. In our test rev-vdW-DF2 gave NiCl₂ 1.0 eV, where HSE06 gave 4.2."]}, "notes": ["This functional's exchange is a GGA's, which makes a magnetic insulator's gap far too narrow, or closes it. In our test rev-vdW-DF2 gave NiCl₂ 1.0 eV, where HSE06 gave 4.2."], "caution": "Some of these results are doubtful; see the notes after them.", "structure": {"cell": {"a": 6.042}, "sites": [["Ru", "8c", 0.25, 0.25, 0.25], ["Mn", "4a", 0, 0, 0], ["Ge", "4b", 0.5, 0.5, 0.5]], "relaxed_in": "rVV10", "starting_structure": "a calculated one from the Materials Cloud three-dimensional crystals database, as copied in the data set Massive Atomic Diversity", "before_relaxation": {"space_group": "Fm-3m", "cell": {"a": 5.924}, "sites": [["Ru", "8c", 0.25, 0.25, 0.25], ["Mn", "4a", 0, 0, 0], ["Ge", "4b", 0.5, 0.5, 0.5]]}}, "values": {"volume_Å3_per_atom": 13.79, "density_g_per_cm3": 9.93, "formation_energy_eV_per_atom": -0.191, "band_gap_eV": 0.0, "magnetic_order": "antiferromagnetic", "net_spin_moment_μB_per_formula_unit": 0.0, "largest_atomic_spin_moment_μB": 2.95}, "notes_on_the_results": {"notes": ["Relaxed Ru₂MnGe: space group Fm-3m, 4 atoms in the primitive cell, 13.79 Å³ per atom, 9.93 g/cm³", "Neighbours: Ru has 4 Mn at 2.62 Å, 4 Ge at 2.62 Å and 6 Ru at 3.02 Å. Mn has 8 Ru at 2.62 Å and 6 Ge at 3.02 Å. Ge has 8 Ru at 2.62 Å and 6 Mn at 3.02 Å.", "Formation energy: −0.191 eV per atom, from hcp Ru (space group P6_3/mmc), antiferromagnetic γ-Mn (space group I4/mmm, not its usual form) and Ge (space group Fd-3m).", "Magnetism: antiferromagnetic, with no net moment. Spins are opposed in half of the Mn–Mn pairs at 4.27 Å and in all at 6.04 Å. The spins form alternating (111) layers, 3.5 Å apart. The moments within atomic spheres, whose radii are about 0.4 of each atom's shortest bond and so grow with it, are Ru ±0.09, Mn ±2.95 μB.", "This is the lowest state found from five collinear starts. On the structure relaxed from parallel spins, rougher runs with fewer k-points give the states these energies in meV per Mn, by the share of Mn–Mn pairs that are opposed: this order (half at 4.27 Å and all at 6.04 Å), −30; parallel, 0; 2/3 at 4.27 Å and none at 6.04 Å, +51; 2/3 at 4.27 Å and 1/3 at 6.04 Å, +68. With each relaxed and with the full k-points, this state lies 28 meV per Mn below parallel spins. The list leaves out the state without moments, which lies at +1035.", "This order shifts atoms by up to 0.01 Å, which is averaged out in the structure above.", "Band gap (rVV10): none, so it is a metal. The density of states at the Fermi level, averaged over about 0.1 eV, is 0.69 per eV per atom."]}, "run_times": {"this_calculation": ["VASP, rVV10 single point, 8 runs: from 19 s (4 atoms, 5×5×5 k-mesh, spin-polarised, light settings) to 3.9 min (8 atoms, 500 k-points, spin-polarised) on 16 vCPUs (AMD EPYC), summing to 11 min.", "VASP, rVV10 single point (16 atoms, 128 k-points, spin-polarised, light settings): 3.7 min on 32 vCPUs (Intel Xeon).", "The learned potential PET-OMat, finite-difference Hessian to precondition DFT's relaxation, 4 runs: from 9 s to 13 s (both of those: 8 atoms) on 4 vCPUs (AMD EPYC), summing to 44 s.", "VASP, rVV10 relaxation, 4 runs (spin-polarised, 3 steps): from 81 s (4 atoms, 7×7×7 k-mesh) to 12 min (8 atoms, 500 k-points) on 16 vCPUs, summing to 23 min.", "VASP, rVV10 single point with band energies (8 atoms, 500 k-points, bands at 98 k-points, spin-polarised): 7.3 min on 16 vCPUs (Intel Xeon).", "Together these used 13 vCPU-hours."]}}